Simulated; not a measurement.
{"material": "amorphous Nd₀.₆Hf₀.₄O₁.₇ on GaN", "family": "amorphous insulators on GaN and silicon carbide", "design": {"channel": "GaN", "host": "Nd", "guest": "Hf", "share": 0.4, "nitrogen": 0}, "what": "one periodic stack of amorphous Nd₀.₆Hf₀.₄O₁.₇ and GaN(0001), with two interfaces", "formula": "Ga120Hf15Nd22H18N120O72", "method": "Quenched from the melt with the learned potential PET-MAD, and partly relaxed in r²SCAN (our DFT code) with the channel's inner planes held. The barriers use this stack's line-up, HSE06 edges for the channel, and dielectric-dependent PBE0 edges for the vibrating glass. The channel is two mirrored halves, whose backs are capped with hydrogen and face each other across a gap.", "check_against_measurements": {"summary": "Barriers for holes were compared with 18 photoemission values from three groups, mostly of simple oxides on GaN. A change of insulator within one group's values was 0.63 eV off, against 1.03 eV for predicting no change, but among the metal oxides alone it was hardly better than predicting no change. Barriers for electrons failed the same check (1.6 eV off, no better than no change), and oxynitrides, the interface's own dipole and the other properties are unchecked.", "properties": {"barrier for holes": {"bar": "missed, with an error in a change of 0.63 eV, where 0.5 was allowed and predicting no change gives 1.03", "least_change_taken_as_resolved": "0.65 eV"}}, "failed": {"barrier for electrons": "an error in a change of 1.63 eV, against a bar of 0.50 and 1.60 for predicting no change"}}, "known_limit": "Against 12 measured cases on GaN and SiC, ten of this method's conduction edges were within about 0.8 eV, as often high as low. MgO's was about 3 eV too low, and that of an oxide of Al and Ti 1.5 eV too high. So a change in the barrier for electrons between insulators was no better than predicting none. Where our DFT code holds a lanthanide's 4f shell in the core, it uses pslibrary's PAW files with an added f projector. That projector was set by agreement with VASP, so a repeat in VASP isn't wholly independent.", "caveats": ["The learned potential treated Nd as La. DFT has Nd with its 4f shell in the core, so the edges leave out any 4f levels.", "By our own rule, a cell is partly crystallised if its cations' strongest Bragg peak is over half a perfect crystal's. Glassy ones have 0.15 to 0.4 of it, and some lie between.", "The hybrid's gaps of these glasses can miss those of real films by about 2 eV either way. Silica's is 9.9 eV against a measured 8.9 (Afanas'ev and Stesmans, 2000), and MgO's barriers on GaN are 2.3 eV for holes and 0.1 for electrons, against a measured 1.2 and 2.8 (Supardan and colleagues, 2019)."], "quench_ps": 13.8, "partly_crystallised": false, "strongest_bragg_peak_of_the_cations": 0.342, "barriers_ev": {"electrons": 2.0, "holes": 0.56}, "r2scan_gap_at_one_k_point_ev": 2.137, "largest_force_left_ev_angstrom": 0.695, "structure_from_learned_potential": {"lattice_angstrom": [[9.567, 5.524, 0.0], [-9.567, 5.524, 0.0], [0.0, 0.0, 46.285]], "sites_fractional": [["Ga", 0.9948, 0.4973, 0.6056], ["Ga", 0.1719, 0.8355, 0.6071], ["Ga", 0.002, 0.9945, 0.6072], ["Ga", 0.1662, 0.3297, 0.5947], ["Ga", 0.3336, 0.6689, 0.6047], ["Ga", 0.3336, 0.1642, 0.6038], ["Ga", 0.4993, 0.5009, 0.6053], ["Ga", 0.6656, 0.8324, 0.6082], ["Ga", 0.5076, 0.0048, 0.6102], ["Ga", 0.6604, 0.3336, 0.6071], ["Ga", 0.8255, 0.6641, 0.6062], ["Ga", 0.8382, 0.1654, 0.607], ["N", 0.1634, 0.6654, 0.5925], ["N", 0.339, 0.9994, 0.5927], ["N", 0.164, 0.161, 0.591], ["N", 0.3327, 0.4996, 0.5909], ["N", 0.5023, 0.8367, 0.5932], ["N", 0.497, 0.3336, 0.5914], ["N", 0.6625, 0.6674, 0.5917], ["N", 0.8356, 0.9971, 0.5935], ["N", 0.672, 0.1704, 0.5938], ["N", 0.8285, 0.498, 0.5926], ["N", 0.0002, 0.8286, 0.5931], ["N", 0.9999, 0.3331, 0.5911], ["Ga", 0.166, 0.6669, 0.5503], ["Ga", 0.3348, 0.9987, 0.5504], ["Ga", 0.166, 0.1626, 0.5483], ["Ga", 0.3364, 0.503, 0.5484], ["Ga", 0.5017, 0.8354, 0.5508], ["Ga", 0.5006, 0.3338, 0.5496], ["Ga", 0.6668, 0.6677, 0.55], ["Ga", 0.8333, 0.9991, 0.5509], ["Ga", 0.6665, 0.1667, 0.5512], ["Ga", 0.8319, 0.4997, 0.5503], ["Ga", 0.0001, 0.8321, 0.5506], ["Ga", 0.9967, 0.3332, 0.5485], ["N", 0.0, 0.5, 0.5363], ["N", 0.1667, 0.8333, 0.5363], ["N", 0.0, 0.0, 0.5363], ["N", 0.1667, 0.3333, 0.5363], ["N", 0.3333, 0.6667, 0.5363], ["N", 0.3333, 0.1667, 0.5363], ["N", 0.5, 0.5, 0.5363], ["N", 0.6667, 0.8333, 0.5363], ["N", 0.5, 0.0, 0.5363], ["N", 0.6667, 0.3333, 0.5363], ["N", 0.8333, 0.6667, 0.5363], ["N", 0.8333, 0.1667, 0.5363], ["Ga", 0.0, 0.5, 0.494], ["Ga", 0.1667, 0.8333, 0.494], ["Ga", 0.0, 0.0, 0.494], ["Ga", 0.1667, 0.3333, 0.494], ["Ga", 0.3333, 0.6667, 0.494], ["Ga", 0.3333, 0.1667, 0.494], ["Ga", 0.5, 0.5, 0.494], ["Ga", 0.6667, 0.8333, 0.494], ["Ga", 0.5, 0.0, 0.494], ["Ga", 0.6667, 0.3333, 0.494], ["Ga", 0.8333, 0.6667, 0.494], ["Ga", 0.8333, 0.1667, 0.494], ["N", 0.1667, 0.6667, 0.4801], ["N", 0.3333, 1.0, 0.4801], ["N", 0.1667, 0.1667, 0.4801], ["N", 0.3333, 0.5, 0.4801], ["N", 0.5, 0.8333, 0.4801], ["N", 0.5, 0.3333, 0.4801], ["N", 0.6667, 0.6667, 0.4801], ["N", 0.8333, 1.0, 0.4801], ["N", 0.6667, 0.1667, 0.4801], ["N", 0.8333, 0.5, 0.4801], ["N", 0.0, 0.8333, 0.4801], ["N", 1.0, 0.3333, 0.4801], ["Ga", 0.1667, 0.6667, 0.4379], ["Ga", 0.3333, 1.0, 0.4379], ["Ga", 0.1667, 0.1667, 0.4379], ["Ga", 0.3333, 0.5, 0.4379], ["Ga", 0.5, 0.8333, 0.4379], ["Ga", 0.5, 0.3333, 0.4379], ["Ga", 0.6667, 0.6667, 0.4379], ["Ga", 0.8333, 1.0, 0.4379], ["Ga", 0.6667, 0.1667, 0.4379], ["Ga", 0.8333, 0.5, 0.4379], ["Ga", 0.0, 0.8333, 0.4379], ["Ga", 1.0, 0.3333, 0.4379], ["N", 0.0, 0.5, 0.424], ["N", 0.1667, 0.8333, 0.424], ["N", 0.0, 0.0, 0.424], ["N", 0.1667, 0.3333, 0.424], ["N", 0.3333, 0.6667, 0.424], ["N", 0.3333, 0.1667, 0.424], ["N", 0.5, 0.5, 0.424], ["N", 0.6667, 0.8333, 0.424], ["N", 0.5, 0.0, 0.424], ["N", 0.6667, 0.3333, 0.424], ["N", 0.8333, 0.6667, 0.424], ["N", 0.8333, 0.1667, 0.424], ["Ga", 0.0, 0.5, 0.3817], ["Ga", 0.1667, 0.8333, 0.3817], ["Ga", 0.0, 0.0, 0.3817], ["Ga", 0.1667, 0.3333, 0.3817], ["Ga", 0.3333, 0.6667, 0.3817], ["Ga", 0.3333, 0.1667, 0.3817], ["Ga", 0.5, 0.5, 0.3817], ["Ga", 0.6667, 0.8333, 0.3817], ["Ga", 0.5, 0.0, 0.3817], ["Ga", 0.6667, 0.3333, 0.3817], ["Ga", 0.8333, 0.6667, 0.3817], ["Ga", 0.8333, 0.1667, 0.3817], ["N", 0.1667, 0.6667, 0.3679], ["N", 0.3333, 1.0, 0.3679], ["N", 0.1667, 0.1667, 0.3679], ["N", 0.3333, 0.5, 0.3679], ["N", 0.5, 0.8333, 0.3679], ["N", 0.5, 0.3333, 0.3679], ["N", 0.6667, 0.6667, 0.3679], ["N", 0.8333, 1.0, 0.3679], ["N", 0.6667, 0.1667, 0.3679], ["N", 0.8333, 0.5, 0.3679], ["N", 0.0, 0.8333, 0.3679], ["N", 1.0, 0.3333, 0.3679], ["H", 0.3333, 1.0, 0.3459], ["H", 0.1667, 0.1667, 0.3459], ["H", 0.3333, 0.5, 0.3459], ["H", 0.5, 0.8333, 0.3459], ["H", 0.6667, 0.6667, 0.3459], ["H", 0.6667, 0.1667, 0.3459], ["H", 0.8333, 0.5, 0.3459], ["H", 0.0, 0.8333, 0.3459], ["H", 1.0, 0.3333, 0.3459], ["Ga", 0.0004, 0.4952, 0.9983], ["Ga", 0.1616, 0.8283, 0.0004], ["Ga", 0.9987, 0.9959, 0.0002], ["Ga", 0.1671, 0.3289, 0.9996], ["Ga", 0.3341, 0.6697, 0.9967], ["Ga", 0.3284, 0.1567, 0.9997], ["Ga", 0.4974, 0.4991, 0.0083], ["Ga", 0.6666, 0.8349, 0.9992], ["Ga", 0.5031, 0.0022, 0.9989], ["Ga", 0.6687, 0.333, 0.0092], ["Ga", 0.8252, 0.6592, 0.9992], ["Ga", 0.8385, 0.1649, 0.0019], ["N", 0.1652, 0.6624, 0.0131], ["N", 0.3327, 0.9949, 0.014], ["N", 0.1663, 0.1631, 0.0143], ["N", 0.3308, 0.4998, 0.0136], ["N", 0.5001, 0.8342, 0.0129], ["N", 0.4971, 0.3293, 0.0134], ["N", 0.6639, 0.666, 0.0145], ["N", 0.8336, 0.9962, 0.0149], ["N", 0.6695, 0.1664, 0.0149], ["N", 0.8359, 0.4995, 0.0147], ["N", 0.9923, 0.8263, 0.0135], ["N", 0.0043, 0.3333, 0.014], ["Ga", 0.1669, 0.6662, 0.0553], ["Ga", 0.3332, 0.9985, 0.0559], ["Ga", 0.1659, 0.1661, 0.0561], ["Ga", 0.3302, 0.5006, 0.0566], ["Ga", 0.4997, 0.833, 0.0552], ["Ga", 0.4977, 0.3311, 0.058], ["Ga", 0.6689, 0.6694, 0.057], ["Ga", 0.8337, 0.9991, 0.0565], ["Ga", 0.6667, 0.1637, 0.0574], ["Ga", 0.837, 0.5028, 0.0571], ["Ga", 0.9996, 0.8331, 0.0558], ["Ga", 0.0008, 0.334, 0.0561], ["N", 0.0, 0.5, 0.0699], ["N", 0.1667, 0.8333, 0.0699], ["N", 0.0, 0.0, 0.0699], ["N", 0.1667, 0.3333, 0.0699], ["N", 0.3333, 0.6667, 0.0699], ["N", 0.3333, 0.1667, 0.0699], ["N", 0.5, 0.5, 0.0699], ["N", 0.6667, 0.8333, 0.0699], ["N", 0.5, 0.0, 0.0699], ["N", 0.6667, 0.3333, 0.0699], ["N", 0.8333, 0.6667, 0.0699], ["N", 0.8333, 0.1667, 0.0699], ["Ga", 0.0, 0.5, 0.1122], ["Ga", 0.1667, 0.8333, 0.1122], ["Ga", 0.0, 0.0, 0.1122], ["Ga", 0.1667, 0.3333, 0.1122], ["Ga", 0.3333, 0.6667, 0.1122], ["Ga", 0.3333, 0.1667, 0.1122], ["Ga", 0.5, 0.5, 0.1122], ["Ga", 0.6667, 0.8333, 0.1122], ["Ga", 0.5, 0.0, 0.1122], ["Ga", 0.6667, 0.3333, 0.1122], ["Ga", 0.8333, 0.6667, 0.1122], ["Ga", 0.8333, 0.1667, 0.1122], ["N", 0.1667, 0.6667, 0.1261], ["N", 0.3333, 1.0, 0.1261], ["N", 0.1667, 0.1667, 0.1261], ["N", 0.3333, 0.5, 0.1261], ["N", 0.5, 0.8333, 0.1261], ["N", 0.5, 0.3333, 0.1261], ["N", 0.6667, 0.6667, 0.1261], ["N", 0.8333, 1.0, 0.1261], ["N", 0.6667, 0.1667, 0.1261], ["N", 0.8333, 0.5, 0.1261], ["N", 0.0, 0.8333, 0.1261], ["N", 1.0, 0.3333, 0.1261], ["Ga", 0.1667, 0.6667, 0.1683], ["Ga", 0.3333, 1.0, 0.1683], ["Ga", 0.1667, 0.1667, 0.1683], ["Ga", 0.3333, 0.5, 0.1683], ["Ga", 0.5, 0.8333, 0.1683], ["Ga", 0.5, 0.3333, 0.1683], ["Ga", 0.6667, 0.6667, 0.1683], ["Ga", 0.8333, 1.0, 0.1683], ["Ga", 0.6667, 0.1667, 0.1683], ["Ga", 0.8333, 0.5, 0.1683], ["Ga", 0.0, 0.8333, 0.1683], ["Ga", 1.0, 0.3333, 0.1683], ["N", 0.0, 0.5, 0.1822], ["N", 0.1667, 0.8333, 0.1822], ["N", 0.0, 0.0, 0.1822], ["N", 0.1667, 0.3333, 0.1822], ["N", 0.3333, 0.6667, 0.1822], ["N", 0.3333, 0.1667, 0.1822], ["N", 0.5, 0.5, 0.1822], ["N", 0.6667, 0.8333, 0.1822], ["N", 0.5, 0.0, 0.1822], ["N", 0.6667, 0.3333, 0.1822], ["N", 0.8333, 0.6667, 0.1822], ["N", 0.8333, 0.1667, 0.1822], ["Ga", 0.0, 0.5, 0.2245], ["Ga", 0.1667, 0.8333, 0.2245], ["Ga", 0.0, 0.0, 0.2245], ["Ga", 0.1667, 0.3333, 0.2245], ["Ga", 0.3333, 0.6667, 0.2245], ["Ga", 0.3333, 0.1667, 0.2245], ["Ga", 0.5, 0.5, 0.2245], ["Ga", 0.6667, 0.8333, 0.2245], ["Ga", 0.5, 0.0, 0.2245], ["Ga", 0.6667, 0.3333, 0.2245], ["Ga", 0.8333, 0.6667, 0.2245], ["Ga", 0.8333, 0.1667, 0.2245], ["N", 0.1667, 0.6667, 0.2383], ["N", 0.3333, 1.0, 0.2383], ["N", 0.1667, 0.1667, 0.2383], ["N", 0.3333, 0.5, 0.2383], ["N", 0.5, 0.8333, 0.2383], ["N", 0.5, 0.3333, 0.2383], ["N", 0.6667, 0.6667, 0.2383], ["N", 0.8333, 1.0, 0.2383], ["N", 0.6667, 0.1667, 0.2383], ["N", 0.8333, 0.5, 0.2383], ["N", 0.0, 0.8333, 0.2383], ["N", 1.0, 0.3333, 0.2383], ["H", 0.3333, 1.0, 0.2603], ["H", 0.1667, 0.1667, 0.2603], ["H", 0.3333, 0.5, 0.2603], ["H", 0.5, 0.8333, 0.2603], ["H", 0.6667, 0.6667, 0.2603], ["H", 0.6667, 0.1667, 0.2603], ["H", 0.8333, 0.5, 0.2603], ["H", 0.0, 0.8333, 0.2603], ["H", 1.0, 0.3333, 0.2603], ["O", 0.4537, 0.2853, 0.7523], ["Nd", 0.9742, 0.6517, 0.6714], ["Nd", 0.9719, 0.6498, 0.9317], ["Nd", 0.7362, 0.2543, 0.9341], ["Hf", 0.6479, 0.6627, 0.6742], ["Hf", 0.8499, 0.3637, 0.8042], ["O", 0.6895, 0.8363, 0.9603], ["Hf", 0.4563, 0.1102, 0.7366], ["O", 0.4035, 0.9698, 0.8762], ["O", 0.3572, 0.6669, 0.8522], ["O", 0.0002, 0.8964, 0.7874], ["Nd", 0.1703, 0.4369, 0.6638], ["Nd", 0.6247, 0.6317, 0.9266], ["O", 0.3354, 0.6667, 0.9578], ["O", 0.7687, 0.8528, 0.9066], ["O", 0.9767, 0.4692, 0.645], ["O", 0.227, 0.9841, 0.7526], ["O", 0.7938, 0.6234, 0.8319], ["O", 0.485, 0.4961, 0.6452], ["O", 0.1435, 0.8248, 0.9611], ["Nd", 0.7067, 0.4689, 0.736], ["O", 0.19, 0.3253, 0.96], ["O", 0.6586, 0.2034, 0.7254], ["O", 0.3159, 0.1635, 0.6432], ["O", 0.6737, 0.8257, 0.6482], ["O", 0.5157, 0.6967, 0.6993], ["O", 0.3246, 0.6472, 0.6434], ["O", 0.0126, 0.145, 0.9115], ["O", 0.6415, 0.6212, 0.7654], ["O", 0.7133, 0.9877, 0.7136], ["Hf", 0.0348, 0.8837, 0.7353], ["O", 0.536, 0.015, 0.6494], ["O", 0.7992, 0.6178, 0.8991], ["Hf", 0.8332, 0.0068, 0.9354], ["O", 0.3148, 0.1398, 0.9607], ["O", 0.7957, 0.6513, 0.6454], ["Hf", 0.3938, 0.4948, 0.8644], ["O", 0.9623, 0.2595, 0.7076], ["O", 0.2223, 0.4375, 0.7569], ["O", 0.5248, 0.0456, 0.9605], ["O", 0.3901, 0.4899, 0.9106], ["O", 0.7475, 0.4628, 0.7871], ["O", 0.4726, 0.0701, 0.7796], ["Nd", 0.4109, 0.8189, 0.6787], ["Nd", 0.0654, 0.5076, 0.7337], ["Nd", 0.4967, 0.331, 0.8047], ["O", 0.7781, 0.6071, 0.9615], ["O", 0.5777, 0.2446, 0.8994], ["Nd", 0.8741, 0.0074, 0.6782], ["O", 0.757, 0.8306, 0.8059], ["O", 0.2842, 0.3315, 0.6878], ["O", 0.1899, 0.8508, 0.6476], ["O", 0.9159, 0.689, 0.7509], ["O", 0.9769, 0.1001, 0.7563], ["O", 0.5927, 0.4738, 0.6952], ["Hf", 0.8968, 0.0287, 0.7964], ["O", 0.186, 0.5994, 0.6927], ["O", 0.2404, 0.8602, 0.8136], ["Nd", 0.1933, 0.4972, 0.9254], ["O", 0.3789, 0.1367, 0.6967], ["Nd", 0.7387, 0.4391, 0.8678], ["Hf", 0.1708, 0.1615, 0.9373], ["O", 0.8163, 0.7739, 0.7003], ["Nd", 0.9552, 0.2288, 0.8674], ["Hf", 0.8104, 0.6869, 0.7902], ["Nd", 0.5507, 0.8618, 0.885], ["Hf", 0.1926, 0.0074, 0.6726], ["Nd", 0.2625, 0.5496, 0.8012], ["O", 0.0099, 0.49, 0.8282], ["O", 0.2597, 0.1039, 0.9047], ["Hf", 0.4517, 0.3265, 0.6692], ["O", 0.7179, 0.0119, 0.7733], ["O", 0.3265, 0.1337, 0.8328], ["Hf", 0.4047, 0.1569, 0.8749], ["O", 0.0069, 0.0116, 0.9597], ["O", 0.8688, 0.1894, 0.8146], ["O", 0.8867, 0.3332, 0.7634], ["O", 0.8386, 0.1553, 0.963], ["O", 0.6677, 0.2615, 0.8279], ["O", 0.8667, 0.4688, 0.7028], ["O", 0.4363, 0.7881, 0.7864], ["Nd", 0.2242, 0.2577, 0.7346], ["O", 0.1847, 0.7065, 0.9071], ["O", 0.5814, 0.6642, 0.8737], ["Nd", 0.5905, 0.0126, 0.8142], ["Nd", 0.8199, 0.8125, 0.8591], ["O", 0.1222, 0.8369, 0.7028], ["Hf", 0.3022, 0.8527, 0.7721], ["Nd", 0.1734, 0.7116, 0.8569], ["O", 0.4888, 0.3666, 0.8621], ["Nd", 0.7542, 0.2576, 0.6734], ["O", 0.6211, 0.3242, 0.6467], ["O", 0.0793, 0.0429, 0.7052], ["O", 0.3835, 0.4504, 0.8196], ["Nd", 0.3323, 0.9455, 0.9325], ["O", 0.8786, 0.1776, 0.6459], ["O", 0.0142, 0.0586, 0.8326], ["Hf", 0.8215, 0.1522, 0.7396], ["O", 0.1797, 0.3954, 0.8721], ["O", 0.4089, 0.9004, 0.7319], ["O", 0.0341, 0.9913, 0.6467], ["O", 0.9774, 0.4746, 0.959], ["Hf", 0.1409, 0.9705, 0.8226], ["O", 0.158, 0.6553, 0.7712], ["O", 0.7234, 0.07, 0.9106], ["Nd", 0.5838, 0.7882, 0.7461], ["O", 0.8941, 0.3847, 0.8958], ["O", 0.0646, 0.853, 0.8563], ["O", 0.7052, 0.9682, 0.8523]]}, "structure_after_r2scan": {"lattice_angstrom": [[9.567, 5.524, 0.0], [-9.567, 5.524, 0.0], [0.0, 0.0, 46.285]], "sites_fractional": [["Ga", 0.9949, 0.5002, 0.6067], ["Ga", 0.1707, 0.8373, 0.608], ["Ga", 0.0018, 0.9979, 0.6068], ["Ga", 0.1674, 0.332, 0.5962], ["Ga", 0.3331, 0.6684, 0.6065], ["Ga", 0.3346, 0.1656, 0.6044], ["Ga", 0.5015, 0.503, 0.6053], ["Ga", 0.6675, 0.8348, 0.6076], ["Ga", 0.5046, 0.003, 0.6107], ["Ga", 0.6615, 0.3337, 0.6089], ["Ga", 0.8263, 0.6658, 0.6075], ["Ga", 0.8368, 0.1684, 0.6087], ["N", 0.164, 0.6674, 0.5931], ["N", 0.3374, 0.0, 0.5928], ["N", 0.166, 0.1639, 0.5911], ["N", 0.3341, 0.5013, 0.5913], ["N", 0.5013, 0.8355, 0.5934], ["N", 0.4992, 0.3347, 0.592], ["N", 0.6651, 0.6692, 0.5917], ["N", 0.8365, 0.0023, 0.5935], ["N", 0.6704, 0.1703, 0.5944], ["N", 0.8279, 0.499, 0.5932], ["N", 0.9997, 0.8309, 0.5933], ["N", 0.0003, 0.335, 0.5921], ["Ga", 0.1661, 0.6673, 0.5509], ["Ga", 0.3345, 0.9987, 0.5508], ["Ga", 0.1663, 0.1635, 0.5487], ["Ga", 0.3362, 0.5031, 0.549], ["Ga", 0.501, 0.8349, 0.5512], ["Ga", 0.501, 0.3338, 0.5502], ["Ga", 0.6674, 0.668, 0.5502], ["Ga", 0.8334, 0.0002, 0.5511], ["Ga", 0.6663, 0.1669, 0.5518], ["Ga", 0.8315, 0.4997, 0.551], ["Ga", 1.0, 0.8321, 0.551], ["Ga", 0.9968, 0.3334, 0.5494], ["N", 0.0, 0.5, 0.5363], ["N", 0.1667, 0.8333, 0.5363], ["N", 0.0, 0.0, 0.5363], ["N", 0.1667, 0.3333, 0.5363], ["N", 0.3333, 0.6667, 0.5363], ["N", 0.3333, 0.1667, 0.5363], ["N", 0.5, 0.5, 0.5363], ["N", 0.6667, 0.8333, 0.5363], ["N", 0.5, 0.0, 0.5363], ["N", 0.6667, 0.3333, 0.5363], ["N", 0.8333, 0.6667, 0.5363], ["N", 0.8333, 0.1667, 0.5363], ["Ga", 0.0, 0.5, 0.494], ["Ga", 0.1667, 0.8333, 0.494], ["Ga", 0.0, 0.0, 0.494], ["Ga", 0.1667, 0.3333, 0.494], ["Ga", 0.3333, 0.6667, 0.494], ["Ga", 0.3333, 0.1667, 0.494], ["Ga", 0.5, 0.5, 0.494], ["Ga", 0.6667, 0.8333, 0.494], ["Ga", 0.5, 0.0, 0.494], ["Ga", 0.6667, 0.3333, 0.494], ["Ga", 0.8333, 0.6667, 0.494], ["Ga", 0.8333, 0.1667, 0.494], ["N", 0.1667, 0.6667, 0.4801], ["N", 0.3333, 1.0, 0.4801], ["N", 0.1667, 0.1667, 0.4801], ["N", 0.3333, 0.5, 0.4801], ["N", 0.5, 0.8333, 0.4801], ["N", 0.5, 0.3333, 0.4801], ["N", 0.6667, 0.6667, 0.4801], ["N", 0.8333, 1.0, 0.4801], ["N", 0.6667, 0.1667, 0.4801], ["N", 0.8333, 0.5, 0.4801], ["N", 0.0, 0.8333, 0.4801], ["N", 1.0, 0.3333, 0.4801], ["Ga", 0.1667, 0.6667, 0.4379], ["Ga", 0.3333, 1.0, 0.4379], ["Ga", 0.1667, 0.1667, 0.4379], ["Ga", 0.3333, 0.5, 0.4379], ["Ga", 0.5, 0.8333, 0.4379], ["Ga", 0.5, 0.3333, 0.4379], ["Ga", 0.6667, 0.6667, 0.4379], ["Ga", 0.8333, 1.0, 0.4379], ["Ga", 0.6667, 0.1667, 0.4379], ["Ga", 0.8333, 0.5, 0.4379], ["Ga", 0.0, 0.8333, 0.4379], ["Ga", 1.0, 0.3333, 0.4379], ["N", 0.0, 0.5, 0.424], ["N", 0.1667, 0.8333, 0.424], ["N", 0.0, 0.0, 0.424], ["N", 0.1667, 0.3333, 0.424], ["N", 0.3333, 0.6667, 0.424], ["N", 0.3333, 0.1667, 0.424], ["N", 0.5, 0.5, 0.424], ["N", 0.6667, 0.8333, 0.424], ["N", 0.5, 0.0, 0.424], ["N", 0.6667, 0.3333, 0.424], ["N", 0.8333, 0.6667, 0.424], ["N", 0.8333, 0.1667, 0.424], ["Ga", 0.0, 0.5, 0.3817], ["Ga", 0.1667, 0.8333, 0.3817], ["Ga", 0.0, 0.0, 0.3817], ["Ga", 0.1667, 0.3333, 0.3817], ["Ga", 0.3333, 0.6667, 0.3817], ["Ga", 0.3333, 0.1667, 0.3817], ["Ga", 0.5, 0.5, 0.3817], ["Ga", 0.6667, 0.8333, 0.3817], ["Ga", 0.5, 0.0, 0.3817], ["Ga", 0.6667, 0.3333, 0.3817], ["Ga", 0.8333, 0.6667, 0.3817], ["Ga", 0.8333, 0.1667, 0.3817], ["N", 0.1667, 0.6667, 0.3679], ["N", 0.3333, 1.0, 0.3679], ["N", 0.1667, 0.1667, 0.3679], ["N", 0.3333, 0.5, 0.3679], ["N", 0.5, 0.8333, 0.3679], ["N", 0.5, 0.3333, 0.3679], ["N", 0.6667, 0.6667, 0.3679], ["N", 0.8333, 1.0, 0.3679], ["N", 0.6667, 0.1667, 0.3679], ["N", 0.8333, 0.5, 0.3679], ["N", 0.0, 0.8333, 0.3679], ["N", 1.0, 0.3333, 0.3679], ["H", 0.3333, 1.0, 0.3459], ["H", 0.1667, 0.1667, 0.3459], ["H", 0.3333, 0.5, 0.3459], ["H", 0.5, 0.8333, 0.3459], ["H", 0.6667, 0.6667, 0.3459], ["H", 0.6667, 0.1667, 0.3459], ["H", 0.8333, 0.5, 0.3459], ["H", 0.0, 0.8333, 0.3459], ["H", 1.0, 0.3333, 0.3459], ["Ga", 0.0025, 0.4988, 0.9975], ["Ga", 0.161, 0.8292, 0.9984], ["Ga", 0.0044, 0.0036, 0.9981], ["Ga", 0.1677, 0.3337, 0.0001], ["Ga", 0.3394, 0.6723, 0.9957], ["Ga", 0.3291, 0.1606, 0.999], ["Ga", 0.4989, 0.5021, 0.0076], ["Ga", 0.6718, 0.8397, 0.9982], ["Ga", 0.5033, 0.0037, 0.9962], ["Ga", 0.67, 0.3366, 0.0082], ["Ga", 0.8263, 0.6618, 0.9972], ["Ga", 0.8387, 0.1674, 0.0015], ["N", 0.1688, 0.6657, 0.0122], ["N", 0.333, 0.9968, 0.0127], ["N", 0.1688, 0.1678, 0.0141], ["N", 0.3331, 0.5031, 0.0141], ["N", 0.5043, 0.8387, 0.0121], ["N", 0.4984, 0.332, 0.0136], ["N", 0.6663, 0.6687, 0.014], ["N", 0.8384, 0.001, 0.0144], ["N", 0.6682, 0.1679, 0.0139], ["N", 0.8378, 0.5031, 0.0141], ["N", 0.9937, 0.8308, 0.0123], ["N", 0.0033, 0.3361, 0.0141], ["Ga", 0.1675, 0.6668, 0.0546], ["Ga", 0.3332, 0.9983, 0.0549], ["Ga", 0.1659, 0.1662, 0.0557], ["Ga", 0.3307, 0.5011, 0.0564], ["Ga", 0.5002, 0.8339, 0.0545], ["Ga", 0.4976, 0.3313, 0.0575], ["Ga", 0.6693, 0.6699, 0.0564], ["Ga", 0.8346, 0.9995, 0.0558], ["Ga", 0.6662, 0.1636, 0.0566], ["Ga", 0.8373, 0.5034, 0.0565], ["Ga", 0.9995, 0.8338, 0.0548], ["Ga", 0.0006, 0.3344, 0.0558], ["N", 0.0, 0.5, 0.0699], ["N", 0.1667, 0.8333, 0.0699], ["N", 0.0, 0.0, 0.0699], ["N", 0.1667, 0.3333, 0.0699], ["N", 0.3333, 0.6667, 0.0699], ["N", 0.3333, 0.1667, 0.0699], ["N", 0.5, 0.5, 0.0699], ["N", 0.6667, 0.8333, 0.0699], ["N", 0.5, 0.0, 0.0699], ["N", 0.6667, 0.3333, 0.0699], ["N", 0.8333, 0.6667, 0.0699], ["N", 0.8333, 0.1667, 0.0699], ["Ga", 0.0, 0.5, 0.1122], ["Ga", 0.1667, 0.8333, 0.1122], ["Ga", 0.0, 0.0, 0.1122], ["Ga", 0.1667, 0.3333, 0.1122], ["Ga", 0.3333, 0.6667, 0.1122], ["Ga", 0.3333, 0.1667, 0.1122], ["Ga", 0.5, 0.5, 0.1122], ["Ga", 0.6667, 0.8333, 0.1122], ["Ga", 0.5, 0.0, 0.1122], ["Ga", 0.6667, 0.3333, 0.1122], ["Ga", 0.8333, 0.6667, 0.1122], ["Ga", 0.8333, 0.1667, 0.1122], ["N", 0.1667, 0.6667, 0.1261], ["N", 0.3333, 1.0, 0.1261], ["N", 0.1667, 0.1667, 0.1261], ["N", 0.3333, 0.5, 0.1261], ["N", 0.5, 0.8333, 0.1261], ["N", 0.5, 0.3333, 0.1261], ["N", 0.6667, 0.6667, 0.1261], ["N", 0.8333, 1.0, 0.1261], ["N", 0.6667, 0.1667, 0.1261], ["N", 0.8333, 0.5, 0.1261], ["N", 0.0, 0.8333, 0.1261], ["N", 1.0, 0.3333, 0.1261], ["Ga", 0.1667, 0.6667, 0.1683], ["Ga", 0.3333, 1.0, 0.1683], ["Ga", 0.1667, 0.1667, 0.1683], ["Ga", 0.3333, 0.5, 0.1683], ["Ga", 0.5, 0.8333, 0.1683], ["Ga", 0.5, 0.3333, 0.1683], ["Ga", 0.6667, 0.6667, 0.1683], ["Ga", 0.8333, 1.0, 0.1683], ["Ga", 0.6667, 0.1667, 0.1683], ["Ga", 0.8333, 0.5, 0.1683], ["Ga", 0.0, 0.8333, 0.1683], ["Ga", 1.0, 0.3333, 0.1683], ["N", 0.0, 0.5, 0.1822], ["N", 0.1667, 0.8333, 0.1822], ["N", 0.0, 0.0, 0.1822], ["N", 0.1667, 0.3333, 0.1822], ["N", 0.3333, 0.6667, 0.1822], ["N", 0.3333, 0.1667, 0.1822], ["N", 0.5, 0.5, 0.1822], ["N", 0.6667, 0.8333, 0.1822], ["N", 0.5, 0.0, 0.1822], ["N", 0.6667, 0.3333, 0.1822], ["N", 0.8333, 0.6667, 0.1822], ["N", 0.8333, 0.1667, 0.1822], ["Ga", 0.0, 0.5, 0.2245], ["Ga", 0.1667, 0.8333, 0.2245], ["Ga", 0.0, 0.0, 0.2245], ["Ga", 0.1667, 0.3333, 0.2245], ["Ga", 0.3333, 0.6667, 0.2245], ["Ga", 0.3333, 0.1667, 0.2245], ["Ga", 0.5, 0.5, 0.2245], ["Ga", 0.6667, 0.8333, 0.2245], ["Ga", 0.5, 0.0, 0.2245], ["Ga", 0.6667, 0.3333, 0.2245], ["Ga", 0.8333, 0.6667, 0.2245], ["Ga", 0.8333, 0.1667, 0.2245], ["N", 0.1667, 0.6667, 0.2383], ["N", 0.3333, 1.0, 0.2383], ["N", 0.1667, 0.1667, 0.2383], ["N", 0.3333, 0.5, 0.2383], ["N", 0.5, 0.8333, 0.2383], ["N", 0.5, 0.3333, 0.2383], ["N", 0.6667, 0.6667, 0.2383], ["N", 0.8333, 1.0, 0.2383], ["N", 0.6667, 0.1667, 0.2383], ["N", 0.8333, 0.5, 0.2383], ["N", 0.0, 0.8333, 0.2383], ["N", 1.0, 0.3333, 0.2383], ["H", 0.3333, 1.0, 0.2603], ["H", 0.1667, 0.1667, 0.2603], ["H", 0.3333, 0.5, 0.2603], ["H", 0.5, 0.8333, 0.2603], ["H", 0.6667, 0.6667, 0.2603], ["H", 0.6667, 0.1667, 0.2603], ["H", 0.8333, 0.5, 0.2603], ["H", 0.0, 0.8333, 0.2603], ["H", 1.0, 0.3333, 0.2603], ["O", 0.4394, 0.2918, 0.7545], ["Nd", 0.9761, 0.6559, 0.6735], ["Nd", 0.9687, 0.6481, 0.928], ["Nd", 0.753, 0.275, 0.9333], ["Hf", 0.6462, 0.6711, 0.6747], ["Hf", 0.8371, 0.3681, 0.8053], ["O", 0.709, 0.8472, 0.9599], ["Hf", 0.449, 0.1206, 0.7377], ["O", 0.4254, 0.9944, 0.8821], ["O", 0.3498, 0.6558, 0.843], ["O", 0.9969, 0.9013, 0.7941], ["Nd", 0.1515, 0.4408, 0.668], ["Nd", 0.6225, 0.6422, 0.9262], ["O", 0.3573, 0.6688, 0.9571], ["O", 0.7665, 0.8708, 0.9068], ["O", 0.9733, 0.4762, 0.6461], ["O", 0.2175, 0.975, 0.754], ["O", 0.7572, 0.6268, 0.8325], ["O", 0.4989, 0.5044, 0.6449], ["O", 0.1347, 0.8189, 0.9594], ["Nd", 0.7, 0.4775, 0.7373], ["O", 0.1884, 0.346, 0.961], ["O", 0.6384, 0.237, 0.7231], ["O", 0.3216, 0.1673, 0.6437], ["O", 0.6885, 0.8347, 0.6469], ["O", 0.5262, 0.7321, 0.6973], ["O", 0.317, 0.6427, 0.645], ["O", 0.034, 0.1662, 0.9102], ["O", 0.6257, 0.651, 0.7662], ["O", 0.7457, 0.0446, 0.7136], ["Hf", 0.0301, 0.8942, 0.7355], ["O", 0.5165, 0.0027, 0.6497], ["O", 0.7911, 0.6361, 0.8982], ["Hf", 0.8585, 0.0274, 0.9353], ["O", 0.3227, 0.1597, 0.9599], ["O", 0.8026, 0.658, 0.6467], ["Hf", 0.3812, 0.4983, 0.8639], ["O", 0.0021, 0.3011, 0.71], ["O", 0.2323, 0.4539, 0.7526], ["O", 0.5182, 0.0398, 0.9574], ["O", 0.3673, 0.4454, 0.9122], ["O", 0.7327, 0.4672, 0.7878], ["O", 0.4712, 0.0832, 0.7814], ["Nd", 0.386, 0.819, 0.6798], ["Nd", 0.0744, 0.5263, 0.7373], ["Nd", 0.4856, 0.3139, 0.8064], ["O", 0.7752, 0.6036, 0.9599], ["O", 0.602, 0.2754, 0.9001], ["Nd", 0.8662, 0.0073, 0.6766], ["O", 0.7552, 0.8518, 0.8091], ["O", 0.2823, 0.3414, 0.6843], ["O", 0.1812, 0.8539, 0.6484], ["O", 0.9022, 0.7042, 0.753], ["O", 0.008, 0.1164, 0.7595], ["O", 0.5843, 0.4848, 0.697], ["Hf", 0.9127, 0.0396, 0.8006], ["O", 0.1724, 0.6179, 0.6941], ["O", 0.2388, 0.8607, 0.8169], ["Nd", 0.1927, 0.5096, 0.9258], ["O", 0.3613, 0.1474, 0.699], ["Nd", 0.7474, 0.46, 0.8671], ["Hf", 0.2063, 0.2113, 0.9342], ["O", 0.8117, 0.7885, 0.7009], ["Nd", 0.9509, 0.2328, 0.8687], ["Hf", 0.7895, 0.6963, 0.7916], ["Nd", 0.5722, 0.9014, 0.8891], ["Hf", 0.1854, 0.0171, 0.6729], ["Nd", 0.3385, 0.5838, 0.7937], ["O", 0.9547, 0.4922, 0.8355], ["O", 0.2752, 0.1202, 0.9043], ["Hf", 0.4536, 0.3341, 0.6698], ["O", 0.7462, 0.0347, 0.7732], ["O", 0.3222, 0.1296, 0.8367], ["Hf", 0.4261, 0.1794, 0.8761], ["O", 0.0282, 0.0417, 0.9583], ["O", 0.8803, 0.2061, 0.8165], ["O", 0.889, 0.3452, 0.764], ["O", 0.8351, 0.1577, 0.9627], ["O", 0.659, 0.2587, 0.8285], ["O", 0.8686, 0.4829, 0.7062], ["O", 0.464, 0.823, 0.7842], ["Nd", 0.2337, 0.2724, 0.7317], ["O", 0.1922, 0.7133, 0.9062], ["O", 0.5512, 0.6751, 0.8794], ["Nd", 0.6103, 0.0215, 0.8128], ["Nd", 0.8109, 0.8173, 0.8606], ["O", 0.1145, 0.8474, 0.703], ["Hf", 0.305, 0.8666, 0.7757], ["Nd", 0.1621, 0.6773, 0.8561], ["O", 0.4992, 0.3823, 0.8616], ["Nd", 0.7578, 0.2711, 0.6788], ["O", 0.6259, 0.3244, 0.6487], ["O", 0.0695, 0.0528, 0.7052], ["O", 0.3678, 0.4315, 0.8211], ["Nd", 0.3204, 0.9569, 0.9306], ["O", 0.8716, 0.1842, 0.648], ["O", 0.0087, 0.0596, 0.8393], ["Hf", 0.8753, 0.1787, 0.7428], ["O", 0.1715, 0.4325, 0.8742], ["O", 0.4166, 0.9149, 0.7319], ["O", 0.0347, 0.0085, 0.6462], ["O", 0.981, 0.4804, 0.9581], ["Hf", 0.1345, 0.9603, 0.8292], ["O", 0.1812, 0.6618, 0.7761], ["O", 0.769, 0.1139, 0.9073], ["Nd", 0.5973, 0.8356, 0.7423], ["O", 0.9099, 0.4339, 0.8998], ["O", 0.0451, 0.8276, 0.8598], ["O", 0.7096, 0.9843, 0.8533]]}, "definitions": "The barrier for holes is the channel's valence edge less the insulator's, and that for electrons is the insulator's conduction edge less the channel's. By our own rule, the glass's valence edge passes over one filled level for every 20 anions, which in oxides usually puts it 0.2 to 0.7 eV under the highest, and with nitrogen can put it further. Its conduction edge passes over up to as many empty levels that are spread over fewer than ten atoms.", "run_times": ["r²SCAN and HSE06 on the channel's crystal in our DFT code (4 atoms): 11 s on 16 vCPUs (Intel Xeon).", "melt, quench and vibrations of the glass with PET-MAD, 6 runs (100 atoms): 715 to 1,890 s each on 4 vCPUs (AMD EPYC, Intel Xeon).", "r²SCAN relaxation of the glass in our DFT code, 6 runs (100 atoms): 227 to 576 s each on 16 vCPUs (AMD EPYC, Intel Xeon).", "levels of the glass in our DFT code, once with HSE06 and twice with dielectric-dependent PBE0, 6 runs (100 atoms): 357 to 734 s each on 16 vCPUs (AMD EPYC, Intel Xeon).", "melt and quench of the insulator on the channel with PET-MAD, 10 runs (277 atoms): 622 to 1,623 s each on 16 vCPUs (AMD EPYC, Intel Xeon).", "r²SCAN relaxation of the stack in our DFT code, 10 runs (367 atoms): 626 to 1,255 s each on 16 vCPUs (AMD EPYC, Intel Xeon)."]}